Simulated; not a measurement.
{"formula": "LaNb2Os2", "space_group": "I4/mmm", "property": "Bader charges", "method": {"name": "r²SCAN, with Bader's analysis of the density", "program": "our DFT code", "known_error": "In our tests on over 100 crystals, our DFT code's and VASP's mean charges of an element differed by 0.01 e in the median, and by about 0.3 e at most, in perchlorates, where our DFT code's match a calculation with all the electrons."}, "notes": ["A Bader charge is not an oxidation state: in a salt it's usually smaller, and in an alloy it also counts how the atoms share the space.", "Our own script averages the atoms' charges, and gives any maximum of the density on a bond between two like atoms of a non-metal or metalloid to those atoms.", "Electrons between the atoms, as in an electride, count as an atom's unless the density has a maximum there.", "The values leave out spin–orbit coupling."], "structure": {"cell": {"a": 4.445, "c": 10.685}, "sites": [["La", "2a", 0, 0, 0], ["Nb", "4d", 0, 0.5, 0.25], ["Os", "4e", 0, 0, 0.3786]], "relaxed_in": "r²SCAN", "starting_structure": "a calculated one from the Open Quantum Materials Database"}, "values": {"mean_charges_e": {"La": 1.49, "Nb": 1.0, "Os": -1.75}, "mean_basin_volumes_Å3": {"La": 21.6, "Nb": 15.6, "Os": 26.4}}, "ground_state": {"method": "r²SCAN", "program": "our DFT code", "energy_above_hull_meV_per_atom": 0, "magnetic_order": "none"}, "run_times": {"this_property": ["Our DFT code, r²SCAN single point with Bader charges (5 atoms, 864 k-points): 19 s on 4 vCPUs (Intel Xeon)."]}}